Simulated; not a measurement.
{"formula": "RbHg2VBr8", "space_group": "P-1", "property": "effective masses", "method": {"name": "r²SCAN+rVV10 without spin–orbit coupling or phonons, as the bare bands' conductivity masses, averaged over each edge's carriers at 300 K", "program": "The DFT code and BoltzTraP2 26.3.1"}, "notes": ["A carrier's mass is the harmonic mean over directions.", "The distance to the next band is the least at one k-point, among the states within 0.1 eV of the edge.", "The moments are held in their order, which a real crystal may have lost at 300 K. Another order, even of nearly the same energy, can halve or double a heavy mass.", "Values are capped at 50 mₑ. A heavier mass is only rough, and the interpolation's noise can make it far too light.", "The remaining notes are on the crystal's structure and ground state.", "Without a U, the gap in r²SCAN+rVV10 of a compound with moments on an open d shell can be several times too narrow.", "r²SCAN+rVV10 can choose the wrong magnetic order, or give one to a crystal that really has none."], "caution": "Some of these results are doubtful; see the notes after them.", "values": {"electron_mass_mₑ": "over 50", "electron_masses_by_direction_mₑ": {"at 11° from b": "over 50", "at 20° from the normal to the bc plane": "over 50", "at 24° from the normal to the ab plane": "over 50"}, "electron_density_of_states_mass_mₑ": 14, "effective_density_of_conduction_states_at_300_K_per_cm3": 1.3e+21, "distance_to_the_next_conduction_band_of_its_spin_eV": 0.77, "hole_mass_mₑ": 6.1, "hole_masses_by_direction_mₑ": {"at 20° from [10−1]": 3.9, "at 6° from b": 5.6, "at 11° from [1−11]": 17}, "hole_density_of_states_mass_mₑ": 4.3, "effective_density_of_valence_states_at_300_K_per_cm3": 2.2e+20, "distance_to_the_next_valence_band_of_its_spin_eV": 0.11}, "structure": {"cell": {"a": 6.614, "b": 6.977, "c": 8.798, "alpha": 71.45, "beta": 81.66, "gamma": 83.19}, "sites": [["Rb", "1a", 0, 0, 0], ["Hg", "2i", 0.4972, 0.5393, 0.2227], ["V", "1g", 0, 0.5, 0.5], ["Br", "2i", 0.0714, 0.5223, 0.773], ["Br", "2i", 0.1719, 0.8171, 0.3613], ["Br", "2i", 0.3403, 0.2806, 0.4809], ["Br", "2i", 0.505, 0.7857, 0.9361]], "relaxed_in": "r²SCAN+rVV10", "starting_structure": "a calculated one from the Alexandria database"}, "ground_state": {"method": "r²SCAN+rVV10", "program": "dft", "energy_above_hull_meV_per_atom": 42, "magnetic_order": "antiferromagnetic"}, "notes_on_the_results": {"notes": ["Electrons: 71 mₑ at 11° from b, 180 at 20° from the normal to the bc plane and 420 at 24° from the normal to the ab plane, with a harmonic mean of 140. Their density-of-states mass, with all bands and valleys, is 13.7 mₑ. At the edge's own wavevector, the next band of its spin lies 1.08 eV higher. Among the states within 0.1 eV of the edge, that vertical distance falls to about 0.77 eV.", "The gap of these bands, 0.89 eV, is well under HSE06's, 2.50, but HSE06 can overstate the gaps of such compounds, so either may be the nearer.", "The magnetic cell is twice as large as the crystal's primitive cell. That folds the bands, so the next band can be the same one, brought from another wavevector.", "The remaining notes are on the crystal's structure and ground state.", "The crystal's relaxation moved far from the starting structure."], "on_the_method": {"known_error": "We have no test on magnets or on bands as narrow as its electrons' and holes', whose masses depend strongly on the functional, and whose real carriers often hop as small polarons."}}, "run_times": {"this_property": ["r²SCAN+rVV10 single point with band energies, 4 runs (24 atoms, 60 k-points, spin-polarised): from 53 s (bands at 37 k-points) to 4.9 min (bands at 320 k-points) on 16 vCPUs, summing to 11 min.", "BoltzTraP2, band interpolation and Boltzmann transport (24 atoms, 6 bands, 200 irreducible k-points): 3 s on 4 vCPUs (AMD EPYC).", "Together these used 2.8 vCPU-hours."]}}